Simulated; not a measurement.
{"formula": "Pd2Zn3", "space_group": "R-3m", "property": "plasma frequency and Fermi velocity", "method": {"name": "r²SCAN", "program": "The DFT code and BoltzTraP2 26.3.1", "known_error": "In our tests on 28 metals, its plasma frequencies missed the measured ones by 13% in the median and were mostly too high, most of all in the magnets Fe and FeSn, at 1.7 and 2.6 times the measured."}, "notes": ["BoltzTraP2 interpolated the bands from 299 irreducible k-points. The sums over the Fermi surface are at 300 K, without spin–orbit coupling. The plasma frequency is Drude's, unscreened. All electrons are taken to have one mean free path λ, which isn't calculated. Correlations that make electrons heavier are left out."], "values": {"plasma_frequency_eV": 6.56, "rms_fermi_velocity_1e5_m_per_s": 11.3, "resistivity_times_mean_free_path_1e-16_ohm_m2": 13.1, "lowest_plasma_frequency_eV": 4.89, "highest_plasma_frequency_eV": 7.25, "resistivity_times_mean_free_path_along_best_axis_1e-16_ohm_m2": 11.0, "resistivity_times_mean_free_path_along_worst_axis_1e-16_ohm_m2": 21.7}, "structure": {"cell": {"a": 4.195, "c": 13.821}, "sites": [["Pd", "6c", 0, 0, 0.3977], ["Zn", "3a", 0, 0, 0], ["Zn", "6c", 0, 0, 0.2013]], "relaxed_in": "r²SCAN", "starting_structure": "a calculated one from the Alexandria database"}, "ground_state": {"method": "r²SCAN", "program": "dft", "energy_above_hull_meV_per_atom": 39, "magnetic_order": "none"}, "notes_on_the_results": {"notes": ["The plasma frequency is 7.25 eV in the ab plane and 4.89 along c, with a root mean square of 6.56. On their own k-mesh, these sums have 0.18 states per eV and atom at the Fermi level.", "The resistivity times λ is 11.0 × 10⁻¹⁶ Ω m² in the ab plane and 21.7 along c, with a harmonic mean of 13.1."]}, "run_times": {"this_property": ["r²SCAN single point with band energies, 3 runs (5 atoms, 675 k-points): from 10 s (bands at 146 k-points) to 17 s (bands at 320 k-points) on 4 vCPUs (AMD EPYC), summing to 42 s.", "BoltzTraP2, band interpolation and Boltzmann transport, 2 runs (5 atoms, 4 bands): 12 s (299 irreducible k-points) and 16 s (146 irreducible k-points) on 4 vCPUs (Intel Xeon).", "Together these used 4.7 vCPU-minutes."]}}